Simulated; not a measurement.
{"formula": "YVF5", "space_group": "C2/c", "property": "relaxed structure and formation energy", "method": {"name": "r²SCAN+U (U = 1 eV on V)", "program": "dft", "known_error": "On oxides and halides with a U in our tests, it missed measured formation enthalpies by 0.03 eV per atom and volumes by 1% on average. Its competing phases and elements may have used one too. Put on one zero, their energies agreed within 0.13 meV per atom in nine of ten, but about one magnetic run in fifty ended in another state."}, "notes": ["A learned potential took the relaxation's first steps, and DFT finished it. No distortion of lower symmetry was looked for, except any that an order of spins or orbitals brings, so the crystal may be unstable against one.", "The hull is built from a list of measured and predicted phases of these elements, in the same method. Most of those were relaxed by a learned potential and then loosely by DFT, which in a few left the potential's cell as it was.", "The energies of the metals with a U, and of O₂, F₂ and Cl₂, each have a shift that is fitted to measured formation enthalpies.", "In our tests on fluorides of Cr and Co, the method favoured the metal's higher valence by about 0.2 eV per metal atom, which bears on the energy above the hull.", "A label such as F1 counts that element's sites, in the structure's order.", "The formation energy is relative to hcp Y (ferromagnetic in r²SCAN, unlike the real metal; the moments lower that metal by about 40 meV per Y atom), V's fitted energy and F₂'s fitted energy.", "In our tests on five chlorides and bromides, the gap in r²SCAN with a U was up to 1.5 eV too narrow. We have tested no fluoride, whose gap may be several eV too narrow.", "r²SCAN+U can choose the wrong magnetic order, or give one to a crystal that really has none."], "caution": "Some of these results are doubtful; see the notes after them.", "structure": {"cell": {"a": 9.117, "b": 6.698, "c": 7.598, "beta": 114.3}, "sites": [["Y", "4e", 0, 0.45, 0.25], ["V", "4a", 0, 0, 0], ["F", "4e", 0, 0.1168, 0.25], ["F", "8f", 0.0082, 0.314, 0.9648], ["F", "8f", 0.245, 0.0271, 0.627]], "relaxed_in": "r²SCAN+U (U = 1 eV on V)", "before_relaxation": {"source": "a calculated one from the Alexandria database", "space_group": "C2/c", "cell": {"a": 9.248, "b": 6.798, "c": 7.718, "beta": 114.37}, "sites": [["Y", "4e", 0, 0.4509, 0.25], ["V", "4a", 0, 0, 0], ["F", "4e", 0, 0.1188, 0.25], ["F", "8f", 0.0084, 0.315, 0.9641], ["F", "8f", 0.2461, 0.0266, 0.6278]]}}, "values": {"formation_energy_eV_per_atom": -3.789, "energy_above_hull_meV_per_atom": 69, "band_gap_eV": 2.82, "gap_is_direct": true, "least_direct_gap_eV": 2.82, "density_g_per_cm3": 3.69, "volume_Å3_per_atom": 15.1, "magnetic_order": "antiferromagnetic", "kind_of_order_is_decided_in_this_method": false, "net_moment_μB_per_formula_unit": 0.0, "dimensions_of_bonding": 3, "is_polar": false, "nearest_neighbours_Å": {"V–F": 2.04, "Y–F": 2.12}, "neighbours": {"Y": "7 F at 2.12 to 2.38 Å [distorted YF₇ pentagonal bipyramid]", "V": "6 F (2 at 2.04, 2 at 2.05 and 2 at 2.12 Å) [VF₆ octahedron, angles 76 to 104°]", "F1": "2 V at 2.05 Å and 1 Y at 2.23 Å", "F2": "1 V at 2.12 Å and 2 Y at 2.25 and 2.38 Å", "F3": "1 V at 2.04 Å and 1 Y at 2.12 Å"}, "shortest_distances_of_other_pairs_Å": {"Y–V": 3.56, "V–V": 3.8, "Y–Y": 3.86}, "lowest_mixture_of_other_formulas": [{"formula": "YF3", "space_group": "Pnma", "share_of_atoms": 0.571, "formation_energy_eV_per_atom": -4.502, "structure_is_from": "the Materials Project"}, {"formula": "VF2", "space_group": "P4_2/mnm", "share_of_atoms": 0.429, "formation_energy_eV_per_atom": -2.998, "structure_is_from": "the Materials Project"}], "energy_above_that_mixture_meV_per_atom": 69}, "notes_on_the_results": {"notes": ["The lowest orders that were compared lie within 1 meV per magnetic atom of each other, so in this method the crystal would order only below about 10 K, if at all, unless other pairs of spins couple more strongly.", "Through its 7 F, Y shares edges with 2 Y and 2 V, and corners with 4 V. Through its 6 F, V shares edges with 2 Y, and corners with 4 Y and 2 V (V–F–V 135°).", "Another structure of this formula, one from the Materials Project in space group Immm, lies 189 meV per atom above the crystal.", "The magnetic order is undecided, since the lowest states are too close to rank with confidence.", "The gap depends on the order: in r²SCAN+U and on the same k-points, another state, with a net moment of 3.0 μB per formula unit, has a gap that is 0.31 eV narrower.", "Occupations of the d shells' natural orbitals, out of 1 for each spin, with U = 1 eV on V: V, majority 0.99 × 3, 0.12, 0.10 and minority 0.10, 0.09, 0.04, 0.03 × 2.", "The band gap is direct, at Γ. The valence bands are as high at the zone-boundary point k = (0.5, 0.5, −0.5), to within 0.01 eV. Here k is in the reciprocal axes of the conventional cell."]}, "run_times": {"relaxation_and_ground_state": ["The learned potential PET-OMat, first guess at the structure, which DFT may not use (14 atoms): 7 s on 4 vCPUs (AMD EPYC).", "r²SCAN+U single point, 6 runs (14 atoms): from 6 s (48 k-points, light settings) to 11 s (48 k-points, spin-polarised) on 4 vCPUs (AMD EPYC), summing to 53 s.", "r²SCAN+U single point, 8 runs (spin-polarised): from 9 s (28 atoms, 24 k-points, light settings) to 20 s (28 atoms, 32 k-points, light settings) on 16 vCPUs (AMD EPYC), summing to 1.8 min.", "r²SCAN+U relaxation (14 atoms, 48 k-points, spin-polarised, 5 steps): 9 s on 16 vCPUs (AMD EPYC).", "r²SCAN+U single point with band energies, 2 runs (14 atoms, 192 k-points, spin-polarised): 18 s (bands at 51 k-points) and 29 s (bands at 169 k-points) on 16 vCPUs (AMD EPYC).", "Together these used 47 vCPU-minutes."]}}